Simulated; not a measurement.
{"formula": "Cu2MgMn3O8", "space_group": "P4_332", "property": "band gap", "method": {"name": "HSE06, without phonons or spin–orbit coupling", "program": "dft", "known_error": "In our tests on 44 magnetic insulators of 3d metals, HSE06 missed the measured gap, mostly an edge of absorption, by 0.7 eV on average, and was usually too wide."}, "notes": ["HSE06's band edges were sought on its k-mesh, at points where the ground state's bands lie at or near their edges, and where its own levels pointed to a narrower gap. So a place that symmetry doesn't fix is usually taken from those bands, and is only rough.", "HSE06 can hold up moments and open a false gap in a compound that is really a metal, as many with one d electron or a mixed valence are.", "Coordinates of k are in the reciprocal axes of the conventional cell.", "The remaining notes are on the crystal's structure and ground state.", "r²SCAN binds monovalent Cu in oxides too weakly against divalent Cu and the metal, by about 0.1 eV for each Cu atom in our test against measurement. So it makes Cu₂O unstable against CuO and Cu, though the real one is stable.", "r²SCAN+U can choose the wrong magnetic order, or give one to a crystal that really has none."], "values": {"band_gap_eV": 0.82, "gap_type": "direct", "valence_top_at": "near k = (0.09, 0, 0)", "conduction_bottom_at": "near k = (0.09, 0, 0)", "least_direct_gap_eV": 0.82, "sizes_of_the_largest_moments_within_atomic_spheres_μB": {"Mn": 2.85, "Cu": 0.18}}, "structure": {"cell": {"a": 8.292}, "sites": [["Cu", "8c", 0.5041, 0.5041, 0.5041], ["Mg", "4a", 0.125, 0.125, 0.125], ["Mn", "12d", 0.125, 0.6218, 0.6282], ["O", "8c", 0.3647, 0.3647, 0.3647], ["O", "24e", 0.1027, 0.877, 0.1083]], "relaxed_in": "r²SCAN+U (U = 1.7 eV on Mn)", "starting_structure": "a calculated one from the Materials Project"}, "ground_state": {"method": "r²SCAN+U", "program": "dft", "energy_above_hull_meV_per_atom": 4, "band_gap_eV": 0.17, "magnetic_order": "ferrimagnetic"}, "notes_on_the_results": {"notes": ["Both edges belong to the majority spin."]}, "run_times": {"this_property": ["HSE06 single point with band energies, 4 runs (56 atoms, 2×2×2 k-mesh, spin-polarised): from 1.8 min (bands at 3 k-points) to 5.2 min (bands at 18 k-points) on 32 vCPUs (AMD EPYC), summing to 14 min.", "PBEsol+U single point, 6 runs (56 atoms, 4 k-points, spin-polarised): 14 to 30 s each on 4 vCPUs (AMD EPYC), summing to 2.1 min.", "PBEsol+U search for the lowest filling of the orbitals (56 atoms, 4 k-points, spin-polarised, light settings): 31 s on 4 vCPUs (AMD EPYC).", "Together these used 7.7 vCPU-hours."]}}